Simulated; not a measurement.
{"formula": "Sc2MgFeC", "space_group": "P4/mmm", "property": "Bader charges", "method": {"name": "r²SCAN, with Bader's analysis of the density", "program": "our DFT code", "known_error": "In our tests on over 100 crystals, our DFT code's and VASP's mean charges of an element differed by 0.01 e in the median, and by about 0.3 e at most, in perchlorates, where our DFT code's match a calculation with all the electrons."}, "notes": ["A Bader charge is not an oxidation state: in a salt it's usually smaller, and in an alloy it also counts how the atoms share the space.", "Our own script averages the atoms' charges, and gives any maximum of the density on a bond between two like atoms of a non-metal or metalloid to those atoms.", "Electrons between the atoms, as in an electride, count as an atom's unless the density has a maximum there.", "The remaining notes are on the crystal's structure and ground state.", "r²SCAN puts the magnetic metals Cr, Fe and Co too low in energy beside many of their compounds, so one that has been made can seem unstable, most of all where that element is among its competing phases.", "r²SCAN can give a metal moments that are too large, or that the real one lacks, and can choose the wrong order."], "caution": "Some of these results are doubtful; see the notes after them.", "values": {"mean_charges_e": {"Sc": 1.41, "Mg": null, "Fe": -0.91, "C": -1.96}, "mean_basin_volumes_Å3": {"Sc": 12.6, "Mg": 12.3, "Fe": 23.6, "C": 14.7}, "electrons_outside_the_atoms_per_formula_unit": null}, "structure": {"cell": {"a": 4.661, "c": 3.748}, "sites": [["Sc", "2e", 0, 0.5, 0.5], ["Mg", "1a", 0, 0, 0], ["Fe", "1c", 0.5, 0.5, 0], ["C", "1d", 0.5, 0.5, 0.5]], "relaxed_in": "r²SCAN", "starting_structure": "a calculated one from the Alexandria database"}, "ground_state": {"method": "r²SCAN", "program": "our DFT code", "energy_above_hull_meV_per_atom": 96, "magnetic_order": "antiferromagnetic"}, "notes_on_the_results": {"notes": ["The density has maxima away from the nuclei, whose 0.71 electrons per formula unit belong to no atom.", "Some are so faint that a small change of the density could remove them. Mg has +0.75 e with them and about +0.04 without, so its charge is not settled.", "The basins leave out 7% of the cell, where the density is under 0.001 electrons per bohr³ or belongs to no atom."]}, "run_times": {"this_property": ["Our DFT code, r²SCAN single point with Bader charges (10 atoms, 768 k-points, spin-polarised): 37 s on 16 vCPUs (AMD EPYC)."]}}